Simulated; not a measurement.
{"formula": "BaS3", "space_group": "P-42_1m", "property": "point defect", "of": {"defect": "Se on S's site", "site": ["S", "2c", 0, 0.5, 0.2069]}, "method": {"name": "r²SCAN+rVV10 supercell at one k-point, searched from several starting structures in PBEsol, corrected for its size, and set against HSE06's band edges", "program": "VASP 6.6.1, with our DFT code for the band edges and the permittivity, and pydefect 0.10.1 for the correction", "known_error": "This sort of defect wasn't checked systematically, but donors' levels deeper than 0.1 eV were 0.4 eV from measured ones on average, and anion vacancies' 0.6 eV, and localised holes were up to 0.8 eV too deep; formation energies were 0.5 eV off for Schottky and Frenkel pairs, nearly all in halides, and a like calculation of neutral oxygen vacancies was 0.8 eV off."}, "notes": ["Charges from +2 to −2 were calculated, in a supercell of 48 atoms whose images lie 9.7 Å apart. There, at one mean-value k-point, away from Γ, VASP relaxed 16 defect structures with PBEsol, and then, with r²SCAN+rVV10, the best at each charge that the defect held. A relaxation stops, often at its first step in the second functional, once it is predicted to gain under 4 meV more in the first or 8 meV in the second, and that gain is counted. One that runs out of steps may have up to 50 meV left. The size correction (after Kumagai and Oba) uses a static permittivity of 10.1 to 11.8 by axis. Of two sites it is on the one that is lowest at a charge of 0, by 0.12 eV in PBEsol. Its other charges were started only there, and on another site its levels may differ.", "The remaining notes are on the crystal's structure and ground state.", "The gap in r²SCAN+rVV10 is typically 20 to 30% too narrow, by our tests."], "caution": "Some of these results are doubtful; see the notes after them.", "structure": {"cell": {"a": 6.874, "c": 4.16}, "sites": [["Ba", "2a", 0, 0, 0], ["S", "2c", 0, 0.5, 0.2069], ["S", "4e", 0.1797, 0.6797, 0.4775]], "relaxed_in": "r²SCAN+rVV10", "starting_structure": "a calculated one from the Materials Project"}, "values": {"host_band_gap_eV": 2.47, "stable_charges": [1, 0], "further_charges_may_be_stable": true, "transition_levels": [{"charges": "+1/0", "above_valence_band_eV": 0.1, "below_conduction_band_eV": 2.37}], "formation_energy_with_fermi_level_at_valence_band_top_eV": {"+1": 0.0, "0": 0.1}, "formation_energy_with_fermi_level_in_mid_gap_eV": 0.1, "growth_for_these_energies": {"favours_the_defect": "most", "chemical_potentials_from_elements_at_0_K_eV": {"Se": 0.0, "S": -0.04}, "in_equilibrium_with": ["solid BaSeS₂ from OQMD"]}, "unpaired_electrons": {"+1": 1, "0": 0}}, "ground_state": {"method": "r²SCAN+rVV10", "program": "our DFT code", "energy_above_hull_meV_per_atom": 0, "magnetic_order": "none"}, "notes_on_the_results": {"notes": ["Aligned by the mean electrostatic potential, HSE06's valence-band top lies 0.44 eV below r²SCAN+rVV10's, and its conduction-band bottom 0.30 eV above r²SCAN+rVV10's, whose gap is 1.73 eV with the supercell's settings. Unless it is said below, a deep level stays put while those edges move, so its depth changes by that edge's shift.", "At the level (+1/0) the hole is localised on and around one S (one with 4 Ba and 2 S neighbours). Its energy is taken from the orbital that it empties, in the distorted cell with that orbital filled, since r²SCAN would spread it out, and moves with the valence-band top from r²SCAN to HSE06. In our tests holes that spread this far over their neighbours came out 0.2 to 0.3 eV too deep in a cell of the usual size.", "At a charge of 0, it has 2 S at 2.22 Å, where S had 2 S at 2.08 Å. At a charge of −2, it has 1 S at 2.24 Å, where S had 2 S at 2.08 Å (of which 1 S is now 3.14 Å away), and lies 0.7 Å off the site. At a charge of +1 the defect has the localised hole. 31% of its orbital is on one S, with 43% in all on two more S nearby. The first S's 2 bonds to S, of 2.07 Å, shorten by 0.06 Å, and its 4 bonds to Ba, of 3.55 Å, lengthen by 0.11 Å.", "The following capture's numbers are only for information, and aren't settled, since the energy of one of its two charges isn't. At a charge of −2 the defect can capture a hole from the valence-band top, which frees 2.23 eV. The atoms then move, by 9.3 amu^½ Å in mass-weighted distance, and give 0.63 eV to phonons, so the emission peaks at 1.60 eV. Of that relaxation, 0.15 eV is the correction for the cell's size, mostly for the ions' polarisation beyond it. The motion and its forces are only those within the cell. By the forces that set off that motion, the phonons' mean energy is 21 meV, and so the Huang–Rhys factor is 30. That makes the band 0.27 eV wide at half its height in the cold, and 0.44 eV at 300 K. The two states' parabolas cross 1.0 eV up, which is the classical barrier to capture without light. Any error in HSE06's gap passes into these energies. This capture is at the level (−1/−2), 2.23 eV above the valence-band top and 0.24 eV below the conduction-band bottom. That isn't among the levels above, since the state at a charge of −1 misses being stable by 0.11 eV where it comes nearest. In that state, with one unpaired electron and 84% of the atoms' spin on one Se and two S, it has 2 S at 2.35 to 2.38 Å, where S had 2 S at 2.08 Å.", "At a charge of −2, but for the move of the conduction-band bottom to HSE06's, electrons are bound hardly more deeply than in the perfect crystal, if at all, and may lie on the host. So that charge isn't counted. Whether a charge more negative than 0 is stable isn't known, since that turns on an energy that this method can't give.", "These numbers aren't settled, and are only for information. With the Fermi level at the valence-band top, the formation energy came out at 2.56 eV at a charge of −1 and 4.79 eV at −2. Counted from the valence-band top, the runs put the level (0/−2) at 2.35 eV.", "At a charge of +1 the hole is no deeper than so loose a carrier can come out too deep, so it may not be localised at all. The level (+1/0) lies so near the valence-band top that the charge +1 may not be stable. An electron that might trap itself beside it wasn't sought. Only the nearest neighbours are listed, so longer bonds may be left out. HSE06 often makes so wide a gap too narrow, by a few tenths of an eV or, in the widest, by over 2 eV, so levels may lie further from one edge or both than is given, and one just inside the true gap may be missed. The edges' error also passes into the formation energies of charged states, and of those with a shallow or localised carrier.", "The remaining notes are on the crystal's structure and ground state.", "Learned potentials relaxed some other structures of this formula and put them higher, and DFT didn't calculate them, so one may still be lower."]}, "run_times": {"this_property": ["Our DFT code, r²SCAN single point, 2 runs (8 atoms): 5 s (48 k-points) and 9 s (192 k-points) on 4 vCPUs (AMD EPYC).", "Our DFT code, r²SCAN single point with band energies, 4 runs (8 atoms): from 6 s (48 k-points, bands at 5 k-points) to 11 s (48 k-points, bands at 54 k-points) on 4 vCPUs (AMD EPYC), summing to 32 s.", "Our DFT code, HSE06 single point with band energies (8 atoms, 54 k-points, bands at 1 k-point): 25 s on 16 vCPUs (AMD EPYC).", "Our DFT code, r²SCAN DFPT Γ-point phonons, permittivity and Born charges with their ground state (8 atoms, 72 k-points, further k-points of its own for the field's response): 16 s on 16 vCPUs (AMD EPYC).", "pydefect, finite-size charge corrections, 28 runs: 2 to 4 s each on 4 vCPUs, summing to 73 s.", "Its runs, timed or not, include those on the perfect crystal, and any on an element, but not those behind its hull of competing phases."]}}